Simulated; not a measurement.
{"material": "amorphous Ti₈₆Ta₁₄ oxide", "family": "optical oxide films and glasses", "design": {"base": "Ti", "second": "Ta", "second_percent": 14, "third": null, "third_percent": 0, "fourth": null, "fourth_percent": 0}, "nominal_atomic_percent": {"O": 67.43, "Ta": 4.56, "Ti": 28.01}, "method": "One cell of this glass, which learned potentials quenched from the melt and DFT then relaxed. One cell's values scatter about the glass's. Springs kept the hot anions from pairing. So fast a quench leaves more disorder than a real glass has, and the composition may really crystallise or unmix. VASP then calculated the cells in r²SCAN+rVV10 at one k-point, without spin. A cell counts as relaxed if no force is over 0.15 eV/Å. A learned potential proposes how the ions follow a strain or a field, and directions in which it slides are pinned. That can leave one cell's modulus a fifth too high. The moduli are Voigt's averages, an upper bound. Neighbours are counted within 1.32 times the cation's usual distance to its three nearest anions, and their means are over the cations. The mean bond length averages each kind of bond's median. The formation energy is from the elements' crystals and molecules, whose runs had their own cutoff and k-meshes, with no correction. The electrons' responses are plain r²SCAN's. The spectrum is of independent electrons on a finer mesh, with the empty bands raised by HSE06's shift. Tauc's line is fitted where α is 30,000 to 200,000 per cm, and no gap is given where it ends well below the cells' lowest transitions. The index is at 633 nm, from ε∞ in a finite field, with that spectrum's dispersion.", "check_against_measurements": {"summary": "Against measurements on dense films and bulk glasses of oxides and oxynitrides, this method's mean error, and its root-mean-square error in a change, were: density 1% low and 5% (45 cases); Young's modulus 18% low and 21% (29 cases); index 1% high and 3% (34 cases); dielectric constant κ 3% low and 37% (76 cases); Tauc gap 13% low and 23% (31 cases, and 1 with no value). Over amorphous materials of all sorts, they were 1% high and 2% for 50 bond lengths, and 1% high and 13% for 53 coordination numbers. No formation energy or thermal conductivity was compared.", "properties": {"density": {"bar": "met", "least_change_taken_as_resolved": "12%"}, "Young's modulus": {"bar": "missed, with an error in a change of 21% (23% among films), against a bar of 11% and 64% for predicting no change", "least_change_taken_as_resolved": "26%"}, "refractive index": {"bar": "missed, with an error in a change of 4.1% among films, against a bar of 3.5% and 19% for predicting no change", "least_change_taken_as_resolved": "7%"}, "dielectric constant κ": {"bar": "missed, with an error in a change of 37% (45% among films), against a bar of 15% and 90% for predicting no change", "least_change_taken_as_resolved": "57%"}, "Tauc gap": {"bar": "missed, with an error in a change of 23%, against a bar of 9% and 39% for predicting no change", "least_change_taken_as_resolved": "26%"}, "mean bond length": {"bar": "missed, with an error in a change of 2.7% among films, against a bar of 2% and 22% for predicting no change", "least_change_taken_as_resolved": "4%"}, "mean coordination number": {"bar": "missed, with an error in a change of 13% (15% among films), against a bar of 10% and 69% for predicting no change", "least_change_taken_as_resolved": "17%"}}}, "atoms_in_the_cell": {"O": 66, "Ta": 4, "Ti": 28}, "density_g_per_cm3": 4.602, "youngs_modulus_gpa": 144.217, "mean_coordination": 5.719, "mean_bond_length_angstrom": 1.951, "formation_energy_ev_per_atom": -3.261, "bulk_modulus_gpa": 117.374, "shear_modulus_gpa": 55.673, "failures": [], "structure_from_the_learned_potential": {"cubic_cell_side_angstrom": 10.392, "positions_angstrom": {"O": [[7.18, 4.558, 2.374], [6.835, 0.147, 3.605], [9.028, 6.712, 2.219], [7.556, 9.578, 5.996], [6.454, 3.389, 10.248], [10.362, 6.791, 6.286], [4.246, 5.305, 9.598], [6.463, 4.988, 8.014], [1.717, 0.231, 9.47], [2.417, 9.061, 7.05], [3.823, 8.141, 2.296], [10.009, 8.89, 7.899], [2.141, 4.044, 9.376], [5.793, 1.891, 8.4], [4.425, 4.953, 4.561], [0.241, 7.392, 10.205], [6.179, 2.811, 3.962], [8.627, 2.176, 1.514], [8.572, 3.564, 6.843], [2.098, 6.733, 7.977], [0.819, 5.832, 3.412], [2.018, 5.395, 1.138], [9.095, 4.618, 4.386], [6.842, 5.157, 5.084], [9.173, 0.108, 2.756], [5.912, 1.503, 1.76], [7.644, 5.756, 10.321], [1.539, 0.036, 1.714], [3.539, 2.151, 5.012], [5.604, 7.52, 10.054], [2.267, 5.762, 5.637], [9.858, 4.661, 0.877], [2.697, 8.502, 9.909], [8.424, 7.296, 4.775], [3.284, 1.272, 7.893], [3.932, 3.803, 7.122], [8.784, 1.039, 7.828], [8.695, 3.324, 9.389], [0.624, 2.514, 8.262], [0.084, 5.183, 8.508], [1.251, 8.094, 1.974], [3.976, 0.116, 3.121], [6.716, 7.466, 6.88], [5.035, 9.267, 8.044], [5.299, 0.561, 5.749], [6.477, 9.121, 1.351], [9.823, 9.304, 5.268], [8.702, 6.742, 8.012], [3.955, 3.438, 2.291], [1.729, 0.203, 4.237], [4.367, 6.292, 7.054], [0.85, 2.32, 0.383], [0.885, 1.058, 6.221], [7.575, 8.725, 8.992], [6.361, 7.01, 3.175], [8.768, 1.759, 5.085], [7.207, 0.542, 10.184], [4.524, 8.214, 5.387], [6.216, 3.132, 6.417], [3.713, 2.526, 10.353], [9.827, 10.098, 0.135], [4.539, 0.077, 10.107], [2.042, 8.27, 4.648], [0.858, 2.347, 3.143], [4.822, 5.585, 1.594], [0.785, 3.488, 5.652]], "Ta": [[5.374, 7.443, 1.695], [0.501, 5.341, 5.155], [0.415, 6.376, 1.603], [7.012, 6.642, 8.858]], "Ti": [[1.74, 2.054, 4.767], [9.852, 2.172, 6.888], [5.191, 1.122, 3.896], [7.116, 3.258, 8.267], [6.058, 9.421, 9.916], [5.756, 9.028, 6.375], [3.175, 5.173, 8.227], [0.057, 3.839, 9.67], [5.4, 1.811, 10.378], [7.959, 6.086, 3.554], [7.698, 3.494, 5.099], [8.486, 0.068, 4.526], [1.124, 9.155, 0.332], [0.272, 6.947, 8.321], [5.259, 4.317, 3.084], [3.24, 9.702, 8.714], [2.505, 9.321, 3.031], [7.975, 4.016, 0.835], [2.156, 2.021, 9.288], [3.024, 7.393, 6.148], [5.28, 4.945, 6.153], [4.585, 2.003, 6.81], [7.517, 0.555, 1.733], [3.456, 4.432, 0.689], [0.099, 1.418, 1.824], [8.584, 7.943, 6.412], [1.144, 9.626, 5.714], [8.952, 9.989, 8.947]]}}, "structure_relaxed_by_dft": {"cubic_cell_side_angstrom": 10.403, "positions_angstrom": {"O": [[7.196, 4.577, 2.369], [6.845, 0.165, 3.623], [9.037, 6.735, 2.221], [7.559, 9.588, 6.005], [6.473, 3.381, 10.258], [10.387, 6.809, 6.302], [4.256, 5.305, 9.605], [6.471, 4.988, 8.015], [1.756, 0.239, 9.517], [2.422, 9.078, 7.063], [3.814, 8.153, 2.285], [10.018, 8.919, 7.905], [2.143, 4.04, 9.382], [5.797, 1.899, 8.405], [4.431, 4.962, 4.564], [0.254, 7.4, 10.217], [6.204, 2.832, 3.96], [8.619, 2.18, 1.506], [8.567, 3.564, 6.853], [2.094, 6.726, 7.974], [0.818, 5.823, 3.41], [2.026, 5.4, 1.141], [9.103, 4.63, 4.395], [6.857, 5.162, 5.094], [9.172, 0.113, 2.754], [5.9, 1.5, 1.77], [7.648, 5.744, 10.309], [1.524, 0.035, 1.742], [3.551, 2.16, 5.005], [5.614, 7.53, 10.073], [2.273, 5.777, 5.621], [9.874, 4.668, 0.88], [2.697, 8.496, 9.913], [8.431, 7.289, 4.792], [3.292, 1.271, 7.898], [3.932, 3.813, 7.119], [8.78, 1.054, 7.845], [8.722, 3.316, 9.394], [0.635, 2.507, 8.273], [0.083, 5.184, 8.527], [1.241, 8.105, 1.98], [3.982, 0.087, 3.151], [6.711, 7.484, 6.897], [5.052, 9.283, 8.065], [5.295, 0.566, 5.747], [6.487, 9.134, 1.363], [9.832, 9.317, 5.274], [8.71, 6.759, 8.007], [3.971, 3.436, 2.294], [1.763, 0.202, 4.269], [4.37, 6.302, 7.06], [0.851, 2.335, 0.391], [0.862, 1.067, 6.214], [7.593, 8.731, 9.014], [6.364, 7.014, 3.179], [8.773, 1.761, 5.096], [7.205, 0.546, 10.207], [4.522, 8.227, 5.397], [6.215, 3.132, 6.41], [3.726, 2.541, 10.353], [9.853, 10.112, 0.126], [4.547, 0.078, 10.12], [2.031, 8.276, 4.655], [0.845, 2.33, 3.159], [4.825, 5.596, 1.594], [0.787, 3.5, 5.669]], "Ta": [[5.376, 7.459, 1.692], [0.491, 5.345, 5.161], [0.415, 6.377, 1.602], [7.013, 6.653, 8.86]], "Ti": [[1.743, 2.059, 4.769], [9.862, 2.18, 6.908], [5.178, 1.139, 3.874], [7.126, 3.262, 8.272], [6.072, 9.436, 9.923], [5.754, 9.048, 6.379], [3.183, 5.18, 8.229], [0.066, 3.827, 9.691], [5.415, 1.813, 10.386], [7.966, 6.1, 3.545], [7.702, 3.491, 5.098], [8.499, 0.069, 4.534], [1.13, 9.163, 0.333], [0.26, 6.936, 8.331], [5.269, 4.335, 3.086], [3.244, 9.711, 8.722], [2.49, 9.303, 3.054], [7.997, 3.996, 0.841], [2.186, 2.029, 9.291], [3.02, 7.387, 6.159], [5.289, 4.952, 6.153], [4.603, 2.003, 6.8], [7.511, 0.546, 1.759], [3.468, 4.438, 0.689], [0.111, 1.405, 1.816], [8.596, 7.96, 6.416], [1.145, 9.64, 5.733], [8.962, 10.006, 8.952]]}}, "run_times": ["melt and quench on the learned potential PET-MAD-S 1.6 (with VASP's single points, to correct its pressure), 6 runs (98 to 102 atoms): 5,553 to 7,510 s each on 4 vCPUs (AMD EPYC).", "r²SCAN+rVV10 relaxation in VASP, 6 runs (98 to 102 atoms): 396 to 2,105 s each on 16 vCPUs (AMD EPYC, Intel Xeon).", "r²SCAN response to a field in VASP, 4 runs (98 to 102 atoms): 1,494 to 2,271 s each on 16 vCPUs (AMD EPYC).", "r²SCAN+rVV10 force constants in VASP, 4 runs (98 to 102 atoms): 1,057 to 3,202 s each on 16 vCPUs (AMD EPYC, Intel Xeon).", "r²SCAN+rVV10 elastic constants in VASP, 6 runs (98 to 102 atoms): 1,359 to 3,155 s each on 16 vCPUs (AMD EPYC, Intel Xeon).", "HSE06 levels in VASP, 4 runs (98 to 102 atoms): 183 to 403 s each on 16 vCPUs (AMD EPYC, Intel Xeon).", "r²SCAN optical spectrum in VASP, 4 runs (98 to 102 atoms): 613 to 1,043 s each on 16 vCPUs (AMD EPYC, Intel Xeon)."]}